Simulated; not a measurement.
{"formula": "Se", "space_group": "P3_221", "property": "the electronic and static permittivities, Born charges and optical vibrations at Γ", "method": {"name": "the dielectric response, starting from the crystal as relaxed in HSE06", "program": "our DFT code", "run_in": "HSE06", "as_run": ["Our DFT code calculated the response to a field and the vibrations at Γ by perturbation theory in HSE06, for the relaxed crystal."], "by_quantity": ["birefringence: HSE06, of the electrons alone, at long wavelengths; in size", "refractive index: HSE06, of the electrons alone, at long wavelengths"], "in_general": "Perturbation theory gives the electronic permittivity and, except in most magnets, the Born charges. Where it can't take the ground state's functional, another stands in. Harmonic vibrations give the ions' part. Against measurements, r²SCAN's electronic permittivity was typically 5% off (HSE06's 2%), at worst 31% high or 66% low, and the top frequency 3%. Across 120 crystals, r²SCAN's static permittivity was typically 4% off below 20, and 21% above. Our DFT code gives the electrons' response and force constants. A repeat uses VASP. Our own scripts take slopes where runs give only forces or Berry phases, impose symmetry and sum rules, find the modes, and apply Gonze and Lee's formulas."}, "notes": ["Our DFT code calculated the response to a field and the vibrations at Γ by perturbation theory in HSE06, for the relaxed crystal."], "caution": "Some of these results are doubtful; see the notes after them.", "structure": {"cell": {"a": 4.849, "c": 4.885}, "sites": [["Se", "3a", 0.201, 0, "2/3"]], "relaxed_in": "HSE06", "starting_structure": "a measured one from the Crystallography Open Database"}, "values": {"electronic_permittivity": 5.34, "static_permittivity": 5.5, "refractive_index": 2.311, "birefringence": 0.756, "lowest_optical_vibration_at_Γ_in_cm⁻¹": 68, "highest_vibration_at_Γ_without_the_longitudinal_shift_in_cm⁻¹": 273, "highest_vibration_at_Γ_with_the_longitudinal_shift_in_cm⁻¹": 273}, "notes_on_the_results": {"notes": ["Electronic permittivity ε∞, with the ions held: 4.13 in the plane of a and b and 7.77 along c, with a mean of 5.34. Well below the gap and above the vibrations, the mean gives a refractive index of 2.311, and the birefringence is 0.756, with the higher index for a field along c.", "Born charges in e, as means over directions: Se 0.00 (principal values −0.40, +0.19 and +0.20).", "Static permittivity, with the ions free and the cell held: 4.22 in the plane of a and b and 8.05 along c, with a mean of 5.49. Of the 0.15 that the ions add to the mean, 0.09 comes from the vibration at 68 cm⁻¹ (kinetic energy 100% Se) and 0.06 from that at 130 cm⁻¹ (100% Se). The polar vibrations' mean frequency, weighted by what each adds and taken over inverse squares, is 80 cm⁻¹.", "Optical vibrations at Γ, without the longitudinal shift, in cm⁻¹: 68*, 130* (×2), 256* (×2), 273. Those marked * are infrared-active. With the field that a long polar wave brings, the polar vibrations reach 256 cm⁻¹ at most, so the highest frequency is still the 273 of one that isn't polar."], "on_the_method": {"caveats": ["Its layers, chains or molecules are all but unbound in this functional, so its volume probably depends on where the relaxation stopped."]}}, "run_times": {"this_calculation": ["Our DFT code, HSE06 DFPT Γ-point phonons with their ground state (3 atoms, 180 k-points): 2.6 min on 16 vCPUs (AMD EPYC).", "Our DFT code, HSE06 single point (3 atoms, 4×4×4 k-mesh): 7 s on 16 vCPUs (AMD EPYC).", "Our DFT code, HSE06 DFPT permittivity and Born charges with their ground state (3 atoms, 4×4×4 k-mesh, 6×6×6 k-mesh for the field's response in a reduced basis, 3×3×3 k-mesh for the exact exchange in that response): 3.7 min on 16 vCPUs (AMD EPYC).", "Together these used 1.7 vCPU-hours."]}}